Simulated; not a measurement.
{"series": "Reduction of M(IV) with only water's ligands, at a net charge of 0, to M(III), with a proton for each electron", "what_changes": "the element M", "about": "These values are gathered from the members' own records, and the series may have further members that aren't given here. A pair of members is compared in the methods that have both. The methods disagree on it if two put it in opposite orders, each by more than any stated margin, and it's otherwise too close to tell if one is within that margin. Signs are counted likewise. A percentage is null where the mean size is within the margin. Agreement between methods doesn't show that they're right.", "quantities": [{"quantity": "standard potential against the hydrogen electrode, in V, with 12 outer waters", "methods_and_checks": ["Single points in def2-TZVPD and SMD water, with any CCSD(T) in a local approximation (DLPNO) and near its basis limit, on B3LYP-D4's structures and vibrations of the lowest forms that a learned potential proposed, at 25 °C. Any CCSD(T) has ωB97M-V's outer waters. All methods share their arrangements, which scatter by about 6 kJ/mol a solute, so small differences between members may be chance. Against 76 potentials that were measured, or follow from measured constants, ωB97M-V's values with 12 outer waters were 0.20 V off on average (34% of their mean size), with a mean error of +0.12. The other methods' average misses were: PBE0-D3(BJ) 0.19, r²SCAN-D4 0.31, CCSD(T) 0.08 (on 12). Between like-charged cases that differ only in the ion or the ligand, the 104 changes were off by 35% of their measured mean size, and 96% of the 83 of 0.2 V or more had the right sign. Within one oxidation state, the 46 changes were off by 14% of their measured mean size, and 100% of the 35 of 0.2 V or more had the right sign. The check of ωB97M-V, whose marks were 0.3 V, 50% and 85%, was passed."], "members": [{"member": "Ti", "note": "[Ti(OH)₄(H₂O)₂] + H⁺ + e⁻ ⇌ [Ti(OH)₃(H₂O)₃].", "ωB97M-V": 0.03, "PBE0-D3(BJ)": -0.1, "r²SCAN-D4": -0.63}, {"member": "V", "note": "[VO(OH)₂(H₂O)₂] + H₂O + H⁺ + e⁻ ⇌ [V(OH)₃(H₂O)₃].", "ωB97M-V": 0.53, "PBE0-D3(BJ)": 0.32, "r²SCAN-D4": -0.02}, {"member": "Mo", "note": "[Mo(OH)₄(H₂O)₂] + H⁺ + e⁻ ⇌ [Mo(OH)₃(H₂O)₃].", "ωB97M-V": -0.07, "PBE0-D3(BJ)": -0.11, "r²SCAN-D4": -0.42}, {"member": "Ru", "note": "[Ru(OH)₄(H₂O)₂] + H⁺ + e⁻ ⇌ [Ru(OH)₃(H₂O)₃].", "ωB97M-V": 0.81, "PBE0-D3(BJ)": 0.53, "r²SCAN-D4": 0.1}, {"member": "Ce", "note": "[Ce(OH)₄(H₂O)₃] + H⁺ + e⁻ ⇌ [Ce(OH)₃(H₂O)₃] + H₂O.", "ωB97M-V": 1.21, "PBE0-D3(BJ)": 1.38, "r²SCAN-D4": 0.33}, {"member": "Ir", "note": "[Ir(OH)₄(H₂O)₂] + H⁺ + e⁻ ⇌ [Ir(OH)₃(H₂O)₃].", "ωB97M-V": 1.04, "PBE0-D3(BJ)": 0.85, "r²SCAN-D4": 0.49}], "agreement": {"margin": 0.05, "all methods": {"on_each_member's_sign": {"agree": 4, "disagree": 0, "too_close_to_tell": 2}, "on_each_pair's_order": {"agree": 13, "disagree": 2}}, "PBE0-D3(BJ) against ωB97M-V": {"on_each_member's_sign": {"agree": 5, "disagree": 0, "too_close_to_tell": 1}, "on_each_pair's_order": {"agree": 14, "disagree": 0, "too_close_to_tell": 1}, "mean_difference": -0.113, "mean_absolute_difference_as_percent_of_the_mean_size": 27.6, "mean_absolute_difference_in_changes_between_members_as_percent_of_their_mean_size": 29.0}, "r²SCAN-D4 against ωB97M-V": {"on_each_member's_sign": {"agree": 4, "disagree": 0, "too_close_to_tell": 2}, "on_each_pair's_order": {"agree": 13, "disagree": 2}, "mean_difference": -0.617, "mean_absolute_difference_as_percent_of_the_mean_size": 100.3, "mean_absolute_difference_in_changes_between_members_as_percent_of_their_mean_size": 33.4}}}, {"quantity": "standard potential against the hydrogen electrode, in V, with no outer waters", "methods_and_checks": ["Single points in def2-TZVPD and SMD water, with any CCSD(T) in a local approximation (DLPNO) and near its basis limit, on B3LYP-D4's structures and vibrations of the lowest forms that a learned potential proposed, at 25 °C. Each species' form was chosen by ωB97M-V, allowing for outer waters, and so needn't be its lowest without them, or in another method. Against 76 potentials that were measured, or follow from measured constants, ωB97M-V's values with no outer waters were 0.47 V off on average (83% of their mean size), with a mean error of +0.43. The other methods' average misses were: PBE0-D3(BJ) 0.36, r²SCAN-D4 0.27, LC-ωPBE-D3(BJ) 0.44, CCSD(T) 0.29 (on 12). Between like-charged cases that differ only in the ion or the ligand, the 104 changes were off by 29% of their measured mean size, and 99% of the 83 of 0.2 V or more had the right sign. Within one oxidation state, the 46 changes were off by 18% of their measured mean size, and 100% of the 35 of 0.2 V or more had the right sign. The check of ωB97M-V, whose marks were 0.3 V, 50% and 85%, was missed."], "members": [{"member": "Ti", "note": "[Ti(OH)₄(H₂O)₂] + H⁺ + e⁻ ⇌ [Ti(OH)₃(H₂O)₃].", "ωB97M-V": -0.33, "PBE0-D3(BJ)": -0.5, "r²SCAN-D4": -1.01, "LC-ωPBE-D3(BJ)": -0.25}, {"member": "V", "note": "[VO(OH)₂(H₂O)₂] + H₂O + H⁺ + e⁻ ⇌ [V(OH)₃(H₂O)₃].", "ωB97M-V": 0.25, "PBE0-D3(BJ)": 0.08, "r²SCAN-D4": -0.3, "LC-ωPBE-D3(BJ)": 0.18}, {"member": "Mo", "note": "[Mo(OH)₄(H₂O)₂] + H⁺ + e⁻ ⇌ [Mo(OH)₃(H₂O)₃].", "ωB97M-V": -0.39, "PBE0-D3(BJ)": -0.5, "r²SCAN-D4": -0.78, "LC-ωPBE-D3(BJ)": -0.35}, {"member": "Ru", "note": "[Ru(OH)₄(H₂O)₂] + H⁺ + e⁻ ⇌ [Ru(OH)₃(H₂O)₃].", "ωB97M-V": 0.75, "PBE0-D3(BJ)": 0.47, "r²SCAN-D4": 0.02, "LC-ωPBE-D3(BJ)": 0.67}, {"member": "Ce", "note": "[Ce(OH)₄(H₂O)₃] + H⁺ + e⁻ ⇌ [Ce(OH)₃(H₂O)₃] + H₂O.", "ωB97M-V": 1.14, "PBE0-D3(BJ)": 1.13, "r²SCAN-D4": 0.12, "LC-ωPBE-D3(BJ)": 1.55}, {"member": "Ir", "note": "[Ir(OH)₄(H₂O)₂] + H⁺ + e⁻ ⇌ [Ir(OH)₃(H₂O)₃].", "ωB97M-V": 0.77, "PBE0-D3(BJ)": 0.51, "r²SCAN-D4": 0.16, "LC-ωPBE-D3(BJ)": 0.63}], "agreement": {"margin": 0.05, "all methods": {"on_each_member's_sign": {"agree": 4, "disagree": 1, "too_close_to_tell": 1}, "on_each_pair's_order": {"agree": 12, "disagree": 1, "too_close_to_tell": 2}}, "PBE0-D3(BJ) against ωB97M-V": {"on_each_member's_sign": {"agree": 6, "disagree": 0}, "on_each_pair's_order": {"agree": 13, "disagree": 0, "too_close_to_tell": 2}, "mean_difference": -0.167, "mean_absolute_difference_as_percent_of_the_mean_size": 27.5, "mean_absolute_difference_in_changes_between_members_as_percent_of_their_mean_size": 15.7}, "r²SCAN-D4 against ωB97M-V": {"on_each_member's_sign": {"agree": 4, "disagree": 1, "too_close_to_tell": 1}, "on_each_pair's_order": {"agree": 12, "disagree": 1, "too_close_to_tell": 2}, "mean_difference": -0.663, "mean_absolute_difference_as_percent_of_the_mean_size": 109.6, "mean_absolute_difference_in_changes_between_members_as_percent_of_their_mean_size": 32.8}, "LC-ωPBE-D3(BJ) against ωB97M-V": {"on_each_member's_sign": {"agree": 6, "disagree": 0}, "on_each_pair's_order": {"agree": 14, "disagree": 0, "too_close_to_tell": 1}, "mean_difference": 0.04, "mean_absolute_difference_as_percent_of_the_mean_size": 22.6, "mean_absolute_difference_in_changes_between_members_as_percent_of_their_mean_size": 29.2}}}]}